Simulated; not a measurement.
{"formula": "ZnHfN2", "space_group": "I-42d", "property": "second-order optical susceptibility", "method": {"name": "r²SCAN perturbation theory to third order, for the electrons at low frequency with the ions held", "program": "The DFT code, with our own scripts for the figures over directions", "known_error": "In our tests on 17 crystals with gaps over 1.5 eV in r²SCAN, a main entry was typically 15% from the one measured with infrared light and at worst 3 times it, in NaNO₂, and small entries were far rougher."}, "notes": ["The response has local fields but no excitons, and keeps r²SCAN's own gap, which is about 2.6 eV on its k-mesh, though a mesh can miss the band edges.", "d is half of χ⁽²⁾, in Voigt's notation with x, y and z along a, b and c. Symmetry, and Kleinman's at low frequency, gives the entries that aren't listed, and all change sign in the inverted crystal.", "A powder's d is Kurtz and Perry's root mean square over orientations, which ignores phase matching. The largest d is a size, without its sign.", "A direction in square brackets is a lattice vector's.", "The values leave out spin–orbit coupling.", "The remaining notes are on the crystal's structure and ground state.", "The gap in r²SCAN is typically 20 to 30% too narrow, by our tests."], "structure": {"cell": {"a": 4.701, "c": 9.727}, "sites": [["Zn", "4a", 0, 0, 0], ["Hf", "4b", 0, 0, 0.5], ["N", "8d", 0.2535, 0.25, 0.125]], "relaxed_in": "r²SCAN", "starting_structure": "a calculated one from the Alexandria database"}, "values": {"powder_d_pm_per_V": 20.0, "largest_d_with_pump_and_harmonic_polarised_alike_pm_per_V": 27.4, "light_polarised_for_that_d": "along [221]", "d_pm_per_V": {"d14": 23.7}, "refractive_indices_for_light_polarised": {"across c": 2.483, "along c": 2.543}, "miller_ratio_pm_per_V": 0.137}, "ground_state": {"method": "r²SCAN", "program": "dft", "energy_above_hull_meV_per_atom": 86, "magnetic_order": "none"}, "notes_on_the_results": {"notes": ["Miller's ratio is the powder's d over the cube of the mean linear susceptibility. The run bounds its own numerical error at 0.01 pm/V in an entry of d.", "The remaining notes are on the crystal's structure and ground state.", "The crystal lies 86 meV per atom above another structure of this formula, one from the Materials Project in space group P3m1."]}, "run_times": {"this_property": ["r²SCAN DFPT Raman tensors and χ⁽²⁾ with their ground state (8 atoms, 4×4×4 k-mesh, 5×5×5 k-mesh for the density and further k-points of its own for the field's response): 18 s on 16 vCPUs (AMD EPYC)."]}}